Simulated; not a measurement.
{"formula": "CrNi5Sb", "space_group": "P4/mmm", "property": "Bader charges", "method": {"name": "r²SCAN, with Bader's analysis of the density", "program": "our DFT code", "known_error": "In our tests on over 100 crystals, our DFT code's and VASP's mean charges of an element differed by 0.01 e in the median, and by about 0.3 e at most, in perchlorates, where our DFT code's match a calculation with all the electrons."}, "notes": ["A Bader charge is not an oxidation state: in a salt it's usually smaller, and in an alloy it also counts how the atoms share the space.", "Our own script averages the atoms' charges, and gives any maximum of the density on a bond between two like atoms of a non-metal or metalloid to those atoms.", "Electrons between the atoms, as in an electride, count as an atom's unless the density has a maximum there.", "The values leave out spin–orbit coupling.", "The remaining notes are on the crystal's structure and ground state.", "r²SCAN puts the magnetic metals Cr, Fe and Co too low in energy beside many of their compounds, so one that has been made can seem unstable, most of all where that element is among its competing phases.", "r²SCAN can give a metal moments that are too large, or that the real one lacks, and can choose the wrong order."], "structure": {"cell": {"a": 3.538, "c": 7.213}, "sites": [["Cr", "1a", 0, 0, 0], ["Ni", "1c", 0.5, 0.5, 0], ["Ni", "4i", 0, 0.5, 0.2431], ["Sb", "1d", 0.5, 0.5, 0.5]], "relaxed_in": "r²SCAN", "starting_structure": "a guess, made by putting other elements into a known structure and scaling its cell"}, "values": {"mean_charges_e": {"Cr": 0.86, "Ni": -0.22, "Sb": 0.24}, "mean_basin_volumes_Å3": {"Cr": 9.7, "Ni": 12.1, "Sb": 20.2}}, "ground_state": {"method": "r²SCAN", "program": "our DFT code", "energy_above_hull_meV_per_atom": 89, "magnetic_order": "ferromagnetic"}, "run_times": {"this_property": ["Our DFT code, r²SCAN single point with Bader charges (7 atoms, 980 k-points, spin-polarised): 58 s on 4 vCPUs (AMD EPYC)."]}}